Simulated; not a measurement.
{"material": "amorphous Ga₀.₇Zr₀.₃O₁.₆₅ on Ge", "family": "amorphous insulators on silicon, germanium and other cubic channels", "design": {"channel": "Ge", "host": "Ga", "guest": "Zr", "share": 0.3, "nitrogen": 0}, "what": "one cell of amorphous Ga₀.₇Zr₀.₃O₁.₆₅", "formula": "Ga30Zr13O71", "method": "Quenched from the melt with the learned potential PET-MAD, which also gave the vibrations, and relaxed with its cell in r²SCAN (our DFT code). The gap with vibrations is from one snapshot, so its difference from the gap at rest is noisy. A gap is at Γ. It passes over one filled level for every 20 anions, and up to as many empty ones that are spread over fewer than ten atoms. The optical permittivity is from r²SCAN in VASP.", "check_against_measurements": {"summary": "This method failed its check, against internal photoemission from one group on 12 channels and photoemission from seven groups on silicon. Between channels, a change in the insulator's conduction edge over the channel's valence edge was 0.68 eV off (root mean square), where 0.5 was allowed and predicting no change gives 0.70. A change of insulator was 0.69 eV off for electrons, against 0.64, and 0.87 for holes, against 0.92. Without silica, both were about twice as far off as predicting no change. Against internal photoemission, the conduction edges of insulators other than silica lay 0.5 eV too low on silicon, on average, and 0.5 eV too high on germanium. Barriers for holes were 0.7 eV too high on average, and Al₂O₃'s and HfO₂'s on silicon 0.9 to 2.3 eV too high. Nine of the alloy channels weren't compared, SiGe among them. The channel's gap, which the barrier for electrons subtracts, is unchecked, as are the density, the permittivity and the bonds.", "properties": {}}, "caveats": ["By our own rule, a cell is partly crystallised if its cations' strongest Bragg peak is over half a perfect crystal's. Glassy ones have 0.15 to 0.4 of it, and some lie between.", "The hybrid's gaps of these glasses can miss those of real films by about 2 eV either way. Silica's is 9.9 eV against a measured 8.9 (Afanas'ev and Stesmans, 2000)."], "quench_ps": 13.8, "partly_crystallised": false, "density_g_cm3": 4.757, "optical_permittivity_zz": 3.465, "gap_ev": {"r2scan": 3.497, "hse06": 4.629, "dielectric_dependent_pbe0": 5.755, "dielectric_dependent_pbe0_with_vibrations": 5.545}, "cations": {"Ga": {"anions_around": 4.4, "median_bond_angstrom": 1.873}, "Zr": {"anions_around": 6.154, "median_bond_angstrom": 2.145}}, "largest_force_left_ev_angstrom": 0.047, "structure_from_learned_potential": {"lattice_angstrom": [[11.564, 0.0, 0.0], [0.0, 11.564, 0.0], [0.0, 0.0, 11.564]], "sites_fractional": [["O", 0.8575, 0.7083, 0.2853], ["O", 0.4227, 0.8604, 0.9063], ["O", 0.4148, 0.3637, 0.6071], ["Ga", 0.575, 0.3606, 0.6299], ["O", 0.8106, 0.0164, 0.2156], ["Zr", 0.7251, 0.218, 0.8281], ["Ga", 0.1556, 0.0221, 0.6813], ["O", 0.0757, 0.6615, 0.4344], ["Zr", 0.1711, 0.6377, 0.8391], ["Zr", 0.9534, 0.3703, 0.8776], ["O", 0.2972, 0.1501, 0.2582], ["O", 0.8883, 0.2765, 0.7345], ["O", 0.933, 0.9353, 1.0], ["O", 0.8163, 0.5052, 0.3783], ["O", 0.4836, 0.7855, 0.4418], ["Zr", 0.9185, 0.6432, 0.7224], ["Ga", 0.3916, 0.3355, 0.4486], ["Zr", 0.657, 0.5241, 0.9122], ["O", 0.0747, 0.1006, 0.3691], ["Ga", 0.5489, 0.8051, 0.8268], ["O", 0.7295, 0.1952, 0.0334], ["Ga", 0.2121, 0.3686, 0.939], ["Ga", 0.7892, 0.9237, 0.791], ["Ga", 0.9675, 0.2041, 0.6194], ["O", 0.6886, 0.8451, 0.8822], ["O", 0.1899, 0.9431, 0.5309], ["O", 0.994, 0.4222, 0.058], ["O", 0.5037, 0.5629, 0.5187], ["Ga", 0.39, 0.637, 0.4359], ["O", 0.1486, 0.5726, 0.2157], ["O", 0.1497, 0.0292, 0.8556], ["O", 0.5337, 0.4404, 0.9876], ["Ga", 0.4587, 0.9321, 0.043], ["O", 0.9399, 0.1897, 0.2006], ["O", 0.7695, 0.3833, 0.8842], ["O", 0.3104, 0.7138, 0.5641], ["Zr", 0.6397, 0.8396, 0.5153], ["O", 0.3776, 0.3921, 0.3037], ["Ga", 0.8372, 0.8669, 0.2799], ["O", 0.1897, 0.2644, 0.0594], ["O", 0.6862, 0.8868, 0.3538], ["Ga", 0.0674, 0.5606, 0.0783], ["O", 0.9795, 0.6837, 0.0406], ["O", 0.1604, 0.4589, 0.6228], ["O", 0.6012, 0.604, 0.2901], ["Zr", 0.8718, 0.0973, 0.0521], ["Ga", 0.4352, 0.1042, 0.3278], ["Ga", 0.1738, 0.6082, 0.5578], ["Ga", 0.6474, 0.5501, 0.4304], ["O", 0.5815, 0.4709, 0.7416], ["O", 0.0146, 0.9501, 0.7052], ["O", 0.326, 0.7064, 0.3027], ["Ga", 0.9165, 0.9197, 0.5799], ["O", 0.4993, 0.8559, 0.1767], ["Ga", 0.6437, 0.9514, 0.1976], ["Ga", 0.1625, 0.7058, 0.304], ["O", 0.1372, 0.8552, 0.2733], ["O", 0.6018, 0.9982, 0.0359], ["O", 0.6701, 0.4053, 0.509], ["O", 0.8934, 0.5254, 0.5929], ["O", 0.7565, 0.9162, 0.6349], ["O", 0.0095, 0.5436, 0.8407], ["O", 0.2514, 0.2653, 0.4873], ["O", 0.4389, 0.23, 0.0644], ["Ga", 0.278, 0.9356, 0.8785], ["Ga", 0.4134, 0.8372, 0.3032], ["O", 0.5551, 0.0896, 0.2261], ["O", 0.316, 0.5849, 0.7682], ["O", 0.7316, 0.6104, 0.0536], ["O", 0.7161, 0.6822, 0.5015], ["O", 0.7904, 0.6309, 0.8397], ["Zr", 0.2335, 0.3234, 0.6699], ["O", 0.9096, 0.8085, 0.8241], ["Ga", 0.1072, 0.9478, 0.3933], ["O", 0.5401, 0.6496, 0.8517], ["Zr", 0.8968, 0.6471, 0.4465], ["O", 0.4851, 0.2008, 0.4437], ["O", 0.5132, 0.785, 0.6691], ["Zr", 0.8833, 0.1208, 0.3711], ["O", 0.1237, 0.1783, 0.6495], ["O", 0.5627, 0.2046, 0.879], ["O", 0.5324, 0.9865, 0.5545], ["Zr", 0.4669, 0.6027, 0.6956], ["O", 0.1243, 0.3386, 0.2758], ["Ga", 0.5806, 0.1547, 0.0664], ["O", 0.3686, 0.967, 0.3838], ["O", 0.7402, 0.8176, 0.1394], ["Ga", 0.035, 0.9126, 0.8713], ["O", 0.3106, 0.9616, 0.7141], ["Ga", 0.6069, 0.1273, 0.5255], ["O", 0.17, 0.8064, 0.8916], ["O", 0.9138, 0.759, 0.582], ["O", 0.0982, 0.6763, 0.6868], ["O", 0.9259, 0.2805, 0.4783], ["O", 0.1146, 0.336, 0.8178], ["Ga", 0.464, 0.3175, 0.9278], ["Ga", 0.2334, 0.4573, 0.2964], ["Ga", 0.8327, 0.4031, 0.4998], ["Ga", 0.713, 0.6635, 0.2031], ["O", 0.9147, 0.0758, 0.5473], ["Ga", 0.0422, 0.2921, 0.137], ["O", 0.3328, 0.3296, 0.842], ["O", 0.2634, 0.5333, 0.4366], ["Zr", 0.833, 0.7495, 0.9838], ["O", 0.7249, 0.1306, 0.4229], ["O", 0.9635, 0.221, 0.9753], ["O", 0.9343, 0.9236, 0.4011], ["Zr", 0.3673, 0.8912, 0.561], ["Ga", 0.3016, 0.1578, 0.0987], ["O", 0.6425, 0.2168, 0.6573], ["O", 0.197, 0.5238, 0.9809], ["Ga", 0.1813, 0.2125, 0.357], ["O", 0.3207, 0.0128, 0.0311], ["O", 0.8062, 0.0683, 0.8496]]}, "structure_after_r2scan": {"lattice_angstrom": [[11.538, 0.067, -0.041], [0.067, 11.726, -0.131], [-0.041, -0.131, 11.389]], "sites_fractional": [["O", 0.8559, 0.7077, 0.2855], ["O", 0.4238, 0.8596, 0.9073], ["O", 0.415, 0.3641, 0.6054], ["Ga", 0.5757, 0.3629, 0.6268], ["O", 0.8104, 0.0154, 0.2154], ["Zr", 0.7254, 0.219, 0.8286], ["Ga", 0.1542, 0.0224, 0.6846], ["O", 0.077, 0.6611, 0.435], ["Zr", 0.1729, 0.6382, 0.8437], ["Zr", 0.9516, 0.3732, 0.8767], ["O", 0.2919, 0.1484, 0.2579], ["O", 0.8864, 0.2753, 0.7341], ["O", 0.9323, 0.9356, 0.0012], ["O", 0.816, 0.5031, 0.3746], ["O", 0.4841, 0.7852, 0.4413], ["Zr", 0.9202, 0.6436, 0.7217], ["Ga", 0.3897, 0.3322, 0.4452], ["Zr", 0.6567, 0.5256, 0.9108], ["O", 0.0744, 0.0984, 0.3698], ["Ga", 0.5528, 0.8074, 0.8288], ["O", 0.7271, 0.1948, 0.0391], ["Ga", 0.2115, 0.3694, 0.9394], ["Ga", 0.7939, 0.925, 0.7932], ["Ga", 0.9688, 0.2022, 0.6192], ["O", 0.6935, 0.8466, 0.8826], ["O", 0.1901, 0.9417, 0.5314], ["O", 0.9913, 0.4246, 0.0587], ["O", 0.5053, 0.5629, 0.5163], ["Ga", 0.3917, 0.6372, 0.4334], ["O", 0.1466, 0.5698, 0.2171], ["O", 0.1482, 0.0266, 0.8601], ["O", 0.5341, 0.4434, 0.9853], ["Ga", 0.4595, 0.9342, 0.045], ["O", 0.9399, 0.1883, 0.202], ["O", 0.7675, 0.3828, 0.8862], ["O", 0.3137, 0.7136, 0.5663], ["Zr", 0.641, 0.8379, 0.517], ["O", 0.3728, 0.3856, 0.299], ["Ga", 0.8387, 0.866, 0.2794], ["O", 0.1878, 0.266, 0.0576], ["O", 0.6884, 0.8874, 0.3553], ["Ga", 0.0646, 0.5603, 0.078], ["O", 0.9818, 0.6854, 0.0404], ["O", 0.1673, 0.4629, 0.6271], ["O", 0.5998, 0.6066, 0.2884], ["Zr", 0.8706, 0.0976, 0.0516], ["Ga", 0.4282, 0.0981, 0.329], ["Ga", 0.1776, 0.6086, 0.5595], ["Ga", 0.649, 0.5492, 0.4282], ["O", 0.5831, 0.4762, 0.7377], ["O", 0.0146, 0.9478, 0.7058], ["O", 0.3263, 0.7053, 0.2998], ["Ga", 0.9176, 0.9185, 0.5769], ["O", 0.5022, 0.8554, 0.1757], ["Ga", 0.645, 0.9527, 0.1992], ["Ga", 0.1629, 0.7045, 0.3037], ["O", 0.1348, 0.8502, 0.27], ["O", 0.602, 0.9989, 0.0352], ["O", 0.6721, 0.406, 0.5069], ["O", 0.8969, 0.5248, 0.5901], ["O", 0.7585, 0.9171, 0.6351], ["O", 0.0099, 0.5425, 0.8402], ["O", 0.2473, 0.2692, 0.4859], ["O", 0.4386, 0.2322, 0.0657], ["Ga", 0.2786, 0.9346, 0.8809], ["Ga", 0.4145, 0.8331, 0.3009], ["O", 0.5502, 0.0865, 0.2281], ["O", 0.3199, 0.5914, 0.7733], ["O", 0.7322, 0.6135, 0.0526], ["O", 0.7159, 0.6813, 0.5011], ["O", 0.7919, 0.6298, 0.8388], ["Zr", 0.2347, 0.324, 0.6692], ["O", 0.9114, 0.8063, 0.8241], ["Ga", 0.1095, 0.9479, 0.3901], ["O", 0.5439, 0.6544, 0.8523], ["Zr", 0.8983, 0.6441, 0.4443], ["O", 0.48, 0.1963, 0.4451], ["O", 0.5172, 0.7871, 0.6687], ["Zr", 0.882, 0.1191, 0.3706], ["O", 0.1258, 0.176, 0.6498], ["O", 0.5627, 0.2054, 0.8782], ["O", 0.5324, 0.9866, 0.5545], ["Zr", 0.468, 0.6079, 0.6946], ["O", 0.1183, 0.3391, 0.2758], ["Ga", 0.5792, 0.1536, 0.0691], ["O", 0.3648, 0.9629, 0.3818], ["O", 0.7407, 0.8182, 0.1389], ["Ga", 0.0366, 0.9095, 0.8738], ["O", 0.3119, 0.9622, 0.717], ["Ga", 0.6049, 0.1254, 0.5258], ["O", 0.1721, 0.8067, 0.8957], ["O", 0.9126, 0.7581, 0.5803], ["O", 0.0993, 0.6764, 0.6896], ["O", 0.9267, 0.2782, 0.477], ["O", 0.1126, 0.3357, 0.8168], ["Ga", 0.4652, 0.3187, 0.9296], ["Ga", 0.2298, 0.4542, 0.2963], ["Ga", 0.8344, 0.4024, 0.4966], ["Ga", 0.7112, 0.6668, 0.2037], ["O", 0.9134, 0.0747, 0.5488], ["Ga", 0.0357, 0.2916, 0.133], ["O", 0.3331, 0.3306, 0.8415], ["O", 0.2662, 0.5344, 0.4353], ["Zr", 0.8332, 0.7493, 0.9838], ["O", 0.7232, 0.131, 0.4228], ["O", 0.9588, 0.2249, 0.9775], ["O", 0.937, 0.9235, 0.3999], ["Zr", 0.3673, 0.8916, 0.5618], ["Ga", 0.301, 0.162, 0.0973], ["O", 0.6414, 0.2201, 0.6571], ["O", 0.1967, 0.5228, 0.9823], ["Ga", 0.174, 0.2133, 0.3553], ["O", 0.3226, 0.0163, 0.0317], ["O", 0.8059, 0.0695, 0.8527]]}, "run_times": ["r²SCAN and HSE06 on the channel's crystal in our DFT code (8 atoms): 44 s on 16 vCPUs (Intel Xeon).", "melt, quench and vibrations of the glass with PET-MAD, 6 runs (114 atoms): 2,698 to 2,878 s each on 4 vCPUs (AMD EPYC).", "r²SCAN relaxation of the glass in our DFT code, 6 runs (114 atoms): 90 to 799 s each on 16 vCPUs (AMD EPYC, Intel Xeon).", "levels of the glass in our DFT code, once with HSE06 and twice with dielectric-dependent PBE0, 6 runs (114 atoms): 331 to 737 s each on 16 vCPUs (AMD EPYC, Intel Xeon).", "melt and quench of the insulator on the channel with PET-MAD, 10 runs (247 atoms): 568 to 1,208 s each on 16 vCPUs (AMD EPYC, Intel Xeon).", "r²SCAN relaxation of the stack in our DFT code, 10 runs (247 atoms): 283 to 828 s each on 16 vCPUs (Intel Xeon)."]}